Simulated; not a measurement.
{"formula": "Tl4CoBr6", "space_group": "Cc", "property": "electric field gradients and quadrupole couplings", "method": {"name": "r²SCAN+U+rVV10 (U = 2.3 eV on Co)", "program": "dft", "known_error": "In our tests on 74 crystals, none a known magnet or with a U, 83 quadrupole couplings lay typically 10% from the measured ones, but small ones can be far off, and in four salts with nearly degenerate d orbitals Fe's Mössbauer splittings were mostly 1.6 to 3 times too large."}, "notes": ["The gradients are for atoms at rest. Vzz is the tensor's principal value of largest size. A coupling is the size of eQVzz/h, for the isotope's tabulated quadrupole moment Q (Stone, IAEA, INDC(NDS)-0833, 2021). A site's number counts its element's sites in the structure's order.", "Spin–orbit coupling is left out, which can move the gradients at and beside Tl. In our tests it moved some heavy elements' by next to nothing, and Bi's in Bi₂Se₃ by over half.", "We haven't compared a gradient at Tl1, Tl2, Tl3 and Tl4 with measurement, so the known error doesn't cover it.", "The gradients are those of the magnetic state, whose order, uneven filling of the orbitals or slight distortion can give a site a gradient or an asymmetry that the structure's symmetry forbids. Where it makes a site's atoms differ, the largest is given. An NQR line leaves out the hyperfine field of that order, which would split it.", "The remaining notes are on the crystal's structure and ground state.", "In our tests on five chlorides and bromides, the gap in r²SCAN with a U was up to 1.5 eV too narrow.", "r²SCAN+U+rVV10 can choose the wrong magnetic order, or give one to a crystal that really has none."], "caution": "Some of these results are doubtful; see the notes after them.", "structure": {"cell": {"a": 13.863, "b": 6.836, "c": 15.891, "beta": 100.28}, "sites": [["Tl", "4a", 0, 0.2072, 0], ["Tl", "4a", 0.1751, 0.2742, 0.3723], ["Tl", "4a", 0.3518, 0.1872, 0.7596], ["Tl", "4a", 0.3329, 0.1915, 0.0769], ["Co", "4a", 0.0594, 0.2162, 0.7567], ["Br", "4a", 0.0451, 0.5255, 0.6869], ["Br", "4a", 0.1316, -0.0026, 0.669], ["Br", "4a", 0.1826, 0.2358, 0.8871], ["Br", "4a", 0.2998, 0.346, 0.5579], ["Br", "4a", 0.3963, 0.3429, 0.2874], ["Br", "4a", 0.4833, 0.204, 0.9495]], "relaxed_in": "r²SCAN+U+rVV10 (U = 2.3 eV on Co)", "starting_structure": "a calculated one from the Alexandria database"}, "values": {"sites": {"Tl1": {"Vzz_1e21_V_per_m2": -9.9, "asymmetry": 0.38}, "Tl2": {"Vzz_1e21_V_per_m2": 7.34, "asymmetry": 0.48}, "Tl3": {"Vzz_1e21_V_per_m2": -7.37, "asymmetry": 0.73}, "Tl4": {"Vzz_1e21_V_per_m2": 8.03, "asymmetry": 0.14}, "Co": {"Vzz_1e21_V_per_m2": 2.07, "asymmetry": 0.91, "isotope": "59Co", "quadrupole_coupling_size_MHz": 21.0, "highest_NQR_line_MHz": 4.11}, "Br1": {"Vzz_1e21_V_per_m2": 15.1, "asymmetry": 0.2, "Vzz_axis": "towards a neighbouring Co", "isotope": "79Br", "quadrupole_coupling_size_MHz": 113, "highest_NQR_line_MHz": 56.8}, "Br2": {"Vzz_1e21_V_per_m2": 19.7, "asymmetry": 0.62, "Vzz_axis": "towards a neighbouring Co", "isotope": "79Br", "quadrupole_coupling_size_MHz": 147, "highest_NQR_line_MHz": 78.0}, "Br3": {"Vzz_1e21_V_per_m2": 14.6, "asymmetry": 0.23, "Vzz_axis": "towards a neighbouring Co", "isotope": "79Br", "quadrupole_coupling_size_MHz": 109, "highest_NQR_line_MHz": 55.0}, "Br4": {"Vzz_1e21_V_per_m2": 3.19, "asymmetry": 0.99, "isotope": "79Br", "quadrupole_coupling_size_MHz": 23.8, "highest_NQR_line_MHz": 13.7}, "Br5": {"Vzz_1e21_V_per_m2": 15.8, "asymmetry": 0.21, "Vzz_axis": "towards a neighbouring Co", "isotope": "79Br", "quadrupole_coupling_size_MHz": 118, "highest_NQR_line_MHz": 59.3}, "Br6": {"Vzz_1e21_V_per_m2": 9.03, "asymmetry": 0.66, "Vzz_axis": "towards a neighbouring Tl", "isotope": "79Br", "quadrupole_coupling_size_MHz": 67.4, "highest_NQR_line_MHz": 36.1}}}, "ground_state": {"method": "r²SCAN+U+rVV10", "program": "dft", "energy_above_hull_meV_per_atom": 47, "magnetic_order": "ferromagnetic", "kind_of_order_is_decided_in_this_method": false}, "notes_on_the_results": {"notes": ["By Löwdin's projections, Br1's p orbital along the axis of Vzz holds 1.74 electrons, and the two across it 1.84 each on average; Br2's p orbital along the axis of Vzz holds 1.73 electrons, and the two across it 1.86 each on average; Br5's p orbital along the axis of Vzz holds 1.76 electrons, and the two across it 1.84 each on average. These counts move charge from anions to cations, so they compare only between sites with like neighbours, and to about 0.03 electron. In our tests an imbalance of under 0.2 electron followed the gradient poorly.", "Where the asymmetry is near 1, Vzz's sign and axis say little.", "The remaining notes are on the crystal's structure and ground state.", "The crystal's relaxation moved far from the starting structure.", "The magnetic order is undecided, since the lowest states are too close to rank with confidence.", "The gap depends on the order: in r²SCAN+U+rVV10 and on the same k-points, another state, with opposed spins and no net moment, has a gap that is 0.07 eV wider.", "The electrons with a U may settle in several states, and this is the lowest that a search found in this cell."]}, "run_times": {"this_property": ["r²SCAN+U+rVV10 single point with electric field gradients (22 atoms, 72 k-points, spin-polarised): 3.1 min on 16 vCPUs (Intel Xeon).", "r²SCAN+U+rVV10 single point (22 atoms, 72 k-points, spin-polarised): 3.7 min on 16 vCPUs (Intel Xeon).", "Together these used 1.8 vCPU-hours."]}}